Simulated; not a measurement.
{"formula": "RbNiPaS3", "space_group": "Cmcm", "property": "refractive index and optical absorption", "method": {"name": "r²SCAN by independent particles, moved to HSE06's gap, without excitons, local fields, phonons or spin–orbit coupling", "program": "dft", "known_error": "In our tests on 54 crystals with direct gaps over 1.2 eV, it missed the refractive index measured below the gap by 3% on average, while Abbe numbers were about a quarter too high, and absorption near the edge was often only half the measured."}, "notes": ["The onsets share the error of HSE06's gap. In our three tests on gaps that end in an empty f level, HSE06 without spin–orbit coupling lay 0 to 1.1 eV above the measured optical gap.", "Coordinates of k are in the reciprocal axes of the conventional cell.", "The remaining notes are on the crystal's structure and ground state.", "Few compounds of Pa have been made, so a missing competing phase is likelier than usual.", "With spin–orbit coupling a gap in r²SCAN is usually too narrow, so it needn't be nearer the real one than the gap without."], "caution": "Some of these results are doubtful; see the notes after them.", "values": {"refractive_index_at_long_wavelengths": 2.76, "electronic_permittivity": 7.73, "refractive_index_at_589_nm": 3.46, "refractive_index_at_589_nm_by_polarisation": {"along a": 3.61, "along b": 2.66, "along c": 4.11}, "birefringence_at_long_wavelengths": 0.801, "birefringence_at_589_nm": 1.456, "abbe_number": null, "onset_of_direct_absorption_at_1_per_μm_eV": 1.58, "onset_above_band_gap_eV": 0.06, "onset_of_direct_absorption_at_10_per_μm_eV": 1.88, "direct_absorption_at_589_nm_per_μm": 20, "efficiency_of_an_ideal_solar_cell_0.5_μm_thick_by_direct_absorption_percent": 29.7}, "structure": {"cell": {"a": 3.904, "b": 14.676, "c": 10.07}, "sites": [["Rb", "4c", 0, 0.2598, 0.25], ["Ni", "4c", 0, 0.5282, 0.25], ["Pa", "4a", 0, 0, 0], ["S", "4c", 0, 0.9433, 0.25], ["S", "8f", 0, 0.3826, 0.5676]], "relaxed_in": "r²SCAN", "starting_structure": "a calculated one from the Alexandria database"}, "ground_state": {"method": "r²SCAN", "program": "dft", "energy_above_hull_meV_per_atom": 0, "magnetic_order": "none"}, "notes_on_the_results": {"notes": ["Every transition is moved up by 0.87 eV, which makes the least direct gap 1.52 eV, as in HSE06. That is also its band gap.", "The transition across r²SCAN's least direct gap, at the zone-boundary point k = (0, 1, 0), is forbidden or nearly so: its Kane energy 2|p|²/m is under 0.01 eV. No transition at that point up to 3.0 eV higher has a mean Kane energy of 1 eV.", "Some polarisation reaches 1 per μm at 1.56 eV, and at 1.97 eV all of them do, a spread of 0.41 eV. By axis, it is first reached at 1.56 eV along a, 1.97 eV along b and 1.74 eV along c.", "Up to 9 eV, the mean ε₂, smoothed by 0.1 eV, has peaks of 8.6 at 2.3 eV, 6.0 at 5.0 eV and 5.5 at 8.3 eV.", "Light of 589 nm lies above the direct gap, so the index there is the real part of a complex one, which we haven't tested and which can change fast with the wavelength. The mean index doesn't rise from 656 nm to 486, where it is 3.32 and 2.43, so it has no Abbe number.", "The mean indices, the absorption, its onsets and the efficiency are from n and k averaged over the three principal polarisations, whose permittivities are the eigenvalues of the complex tensor. The electronic permittivity is the mean of those eigenvalues in the static limit, and so needn't be the mean index squared. At 589 nm the three polarisations have indices of 2.66, 3.61 and 4.11, and coefficients 4πk/λ of 3.8, 15 and 41 per μm. Where the polarisations differ much, a real film or powder can be far from their mean, depending on its grains' size and orientation.", "Sunlight (AM1.5G) offers 28.2 mA/cm² above the band gap of 1.52 eV, of which a film 500 nm thick on a mirror, with no reflection at its front, absorbs 26.3. With only the radiative loss of a perfect absorber with that gap, a film's efficiency would be 29.7%. That is as uncertain as the absorption near the edge.", "The shift exceeds the gap that it corrects, so the strength of the absorption near the edge is uncertain. If p, d or f levels of Pa form a band edge, spin–orbit coupling mixes them, which can brighten a weak or forbidden transition, though not one that parity forbids, and can shrink the spread between polarisations. r²SCAN misplaces the f levels of Pa, so the transitions from or to them are unreliable.", "Spin–orbit coupling, which is left out, narrows the least direct gap by 0.08 eV, and may move the onsets by as much.", "The remaining notes are on the crystal's structure and ground state.", "At its size, the gap in r²SCAN is typically 20 to 40% too narrow, by our tests, and can be under half the real one."]}, "run_times": {"this_property": ["HSE06 single point with band energies (12 atoms, 81 k-points, bands at 5 k-points): 5.1 min on 16 vCPUs (Intel Xeon).", "r²SCAN single point with independent-particle optics (12 atoms, 120 k-points, 60-point k-mesh for the optics, 146 bands, k·p interpolation between the k-points): 3.1 min on 4 vCPUs (Intel Xeon).", "r²SCAN single point with independent-particle optics (12 atoms, 120 k-points, 1 k-point for the optics, 53 empty bands): 62 s on 4 vCPUs (Intel Xeon).", "Together these used 98 vCPU-minutes."]}}